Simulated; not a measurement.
{"formula": "NiPtSnO6", "space_group": "P4_2nm", "property": "Bader charges", "method": {"name": "r²SCAN+U (U = 2.4 eV on Ni), with Bader's analysis of the density", "program": "our DFT code", "known_error": "In our tests on over 100 crystals, our DFT code's and VASP's mean charges of an element differed by 0.01 e in the median, and by about 0.3 e at most, in perchlorates, where our DFT code's match a calculation with all the electrons."}, "notes": ["A Bader charge is not an oxidation state: in a salt it's usually smaller, and in an alloy it also counts how the atoms share the space.", "Our own script averages the atoms' charges, and gives any maximum of the density on a bond between two like atoms of a non-metal or metalloid to those atoms.", "Electrons between the atoms, as in an electride, count as an atom's unless the density has a maximum there.", "The values leave out spin–orbit coupling.", "The remaining notes are on the crystal's structure and ground state.", "The magnetic orders were compared without spin–orbit coupling, which is strong on Pt, and can change which is lowest.", "r²SCAN+U can choose the wrong magnetic order, or give one to a crystal that really has none."], "caution": "The crystal's structure or ground state is in some doubt; see the notes after the results.", "structure": {"cell": {"a": 4.595, "c": 9.411}, "sites": [["Ni", "2a", 0, 0, 0], ["Pt", "2a", 0, 0, 0.335], ["Sn", "2a", 0, 0, 0.668], ["O", "4c", 0.1875, 0.1875, 0.1702], ["O", "4c", 0.1945, 0.1945, 0.4943], ["O", "4c", 0.204, 0.204, 0.8357]], "relaxed_in": "r²SCAN+U (U = 2.4 eV on Ni)", "starting_structure": "a calculated one from the Alexandria database"}, "values": {"mean_charges_e": {"Ni": 1.46, "Pt": 2.0, "Sn": 2.59, "O": -1.01}, "mean_basin_volumes_Å3": {"Ni": 8.3, "Pt": 11.4, "Sn": 9.9, "O": 11.6}}, "ground_state": {"method": "r²SCAN+U", "program": "our DFT code", "energy_above_hull_meV_per_atom": 89, "magnetic_order": "antiferromagnetic"}, "notes_on_the_results": {"notes": ["The remaining notes are on the crystal's structure and ground state.", "The crystal comes out as a metal with its U, which suits insulators: a U favours moments, and an order of charges or orbitals that would open a gap can be missed."]}, "run_times": {"this_property": ["Our DFT code, r²SCAN+U single point with Bader charges (36 atoms, 243 k-points, spin-polarised): 89 s on 16 vCPUs (AMD EPYC)."]}}